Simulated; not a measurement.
{"formula": "MnSiO3", "space_group": "P2_1/c", "property": "core-level binding energy in X-ray photoemission", "of": {"line": "Si 2p3/2"}, "method": {"name": "r²SCAN+U (U = 1.7 eV on Mn) without the valence electrons' spin–orbit coupling, with a core electron taken out of one atom in a supercell of 80 atoms, and the valence electrons relaxed (ΔSCF)", "program": "dft", "known_error": "We have set no line with a U against a measurement. Without one, r²SCAN's own energies in crystals with a gap were usually too high, by up to 1.3 eV for a 1s line and 3.8 for others."}, "notes": ["The spins were started in the crystal's antiferromagnetic order.", "Counted from the valence band's top, an energy tells as much of that top as of the atom's charge, and a spectrum that is counted from the Fermi level would lie higher.", "The sites of Si are numbered as the structure lists them, and a value without a site is the mean over its atoms.", "The energies are the calculation's own, with no measured line to set their scale. In the supercell, the DFT code's search for a lower state of the electrons was off. Satellites, vibrations and surfaces are left out.", "The remaining notes are on the crystal's structure and ground state.", "The measured crystal that matches it was made under high pressure, and may be only metastable at normal pressure.", "In our tests on oxides of divalent Mn or Ni, the gap in r²SCAN with a U was mostly too narrow, by up to 1.8 eV.", "r²SCAN+U can choose the wrong magnetic order, or give one to a crystal that really has none."], "structure": {"cell": {"a": 9.616, "b": 9.234, "c": 5.318, "beta": 102.89}, "sites": [["Mn", "4e", 0.2481, 0.0122, 0.4797], ["Mn", "4e", 0.249, 0.649, 0.4836], ["Si", "4e", 0.0505, 0.1653, 0.8004], ["Si", "4e", 0.4552, 0.1628, 0.2414], ["O", "4e", 0.1013, 0.213, 0.1081], ["O", "4e", 0.1225, 0.6593, 0.77], ["O", "4e", 0.1297, 0.0182, 0.7548], ["O", "4e", 0.3722, 0.6615, 0.1945], ["O", "4e", 0.3801, 0.0071, 0.2187], ["O", "4e", 0.3968, 0.2404, 0.4792]], "relaxed_in": "r²SCAN+U (U = 1.7 eV on Mn)", "starting_structure": "a measured one from the Crystallography Open Database"}, "values": {"binding_energy_from_the_valence_band_top_eV": 102.8, "binding_energy_from_the_valence_band_top_by_site_eV": {"Si1": 102.85, "Si2": 102.75}, "counted_from": "the valence band's top"}, "ground_state": {"method": "r²SCAN+U", "program": "dft", "energy_above_hull_meV_per_atom": 0, "magnetic_order": "antiferromagnetic"}, "notes_on_the_results": {"notes": ["The same calculation in plain r²SCAN gives a mean of 103.35 eV.", "The hole leaves the supercell charged. The DFT code adds 0.64 eV for its periodic images, with the electrons' permittivity of 3.2 to 3.4 that it gives in PBEsol+U."]}, "run_times": {"this_property": ["r²SCAN+U single point (40 atoms, 10 k-points, spin-polarised): 41 s on 4 vCPUs (AMD EPYC).", "PBEsol+U DFPT permittivity and Born charges with their ground state (40 atoms, 20 k-points, further k-points of its own for the field's response, spin-polarised): 2.1 min on 16 vCPUs (AMD EPYC).", "pydefect, image-charge correction: 2 s on 4 vCPUs (AMD EPYC).", "r²SCAN+U ΔSCF core-level binding energy from a ground state and a core-hole run, 2 runs (80 atoms, 5 k-points, spin-polarised): 2.1 to 2.2 min each on 16 vCPUs (AMD EPYC).", "r²SCAN single point (40 atoms, 10 k-points, spin-polarised): 38 s on 4 vCPUs (AMD EPYC).", "r²SCAN ΔSCF core-level binding energy from a ground state and a core-hole run, 2 runs (80 atoms, 5 k-points, spin-polarised): 2.4 to 2.5 min each on 16 vCPUs (AMD EPYC).", "Together these used 3.1 vCPU-hours."]}}